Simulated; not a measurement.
{"formula": "Sr4CdTl3", "space_group": "I4/mmm", "property": "relaxed structure and formation energy", "method": {"name": "r²SCAN", "program": "our DFT code", "known_error": "On alloys and other crystals with few anions or none in our tests, it missed measured formation enthalpies by 0.05 eV per atom and volumes by 1.5% on average. Its competing phases and elements may have used any of our builds. Put on one zero, their energies agreed within 0.13 meV per atom in nine of ten, but about one magnetic run in fifty ended in another state."}, "notes": ["A learned potential took the relaxation's first steps, and DFT finished it. No distortion of lower symmetry was looked for, except any that an order of spins or orbitals brings, so the crystal may be unstable against one.", "The values with spin–orbit coupling rest on a further run, with no atom moved. All the others leave it out. In our tests on six compounds, our DFT code and VASP differed by 0.01 eV per atom on average in the coupling's effect on the formation energy.", "The hull is built from a list of measured and predicted phases of these elements, in the same method. Most of those were relaxed by a learned potential and then loosely by DFT, which in a few left the potential's cell as it was.", "Without spin–orbit coupling, which lowers free atoms of Tl, Pb, Bi and Po, the cohesive energy is too high.", "The states at the Fermi level are averaged over about 0.1 eV.", "A label such as Tl1 counts that element's sites, in the structure's order.", "The formation energy is relative to fcc Sr (ferromagnetic in r²SCAN, unlike the real metal; the moments lower that metal by about 8 meV per Sr atom), hcp Cd and hcp Tl.", "Our list of phases has no other structure of this formula, so none was compared."], "structure": {"cell": {"a": 5.766, "c": 16.086}, "sites": [["Sr", "8g", 0, 0.5, 0.124], ["Cd", "2a", 0, 0, 0], ["Tl", "2b", 0, 0, 0.5], ["Tl", "4e", 0, 0, 0.2503]], "relaxed_in": "r²SCAN", "before_relaxation": {"source": "a calculated one from the Alexandria database", "space_group": "I4/mmm", "cell": {"a": 5.781, "c": 16.336}, "sites": [["Sr", "8g", 0, 0.5, 0.1243], ["Cd", "2a", 0, 0, 0], ["Tl", "2b", 0, 0, 0.5], ["Tl", "4e", 0, 0, 0.2506]]}}, "values": {"formation_energy_eV_per_atom": -0.48, "energy_above_hull_meV_per_atom": 0, "cohesive_energy_eV_per_atom": 2.29, "band_gap_eV": 0.0, "states_at_fermi_level_per_eV_per_atom": 0.57, "unenhanced_sommerfeld_coefficient_mJ_per_K2_per_mol_of_atoms": 1.35, "density_g_per_cm3": 6.68, "volume_Å3_per_atom": 33.42, "magnetic_order": "none", "formation_energy_with_spin_orbit_eV_per_atom": -0.521, "band_gap_with_spin_orbit_eV": 0.0, "states_at_fermi_level_with_spin_orbit_per_eV_per_atom": 0.66, "dimensions_of_bonding": 3, "is_polar": false, "nearest_neighbours_Å": {"Sr–Cd": 3.51, "Sr–Tl": 3.51}, "neighbours": {"Sr": "2 Cd at 3.51 Å, 6 Tl (2 at 3.51, 2 at 3.52 and 2 at 3.53 Å) and 6 Sr (1 at 3.99, 1 at 4.05 and 4 at 4.08 Å)", "Cd": "8 Sr at 3.51 Å", "Tl1": "8 Sr at 3.51 Å", "Tl2": "8 Sr (4 at 3.52 and 4 at 3.53 Å)"}, "lowest_mixture_of_other_formulas": [{"formula": "Sr2CdTl", "space_group": "Fm-3m", "share_of_atoms": 0.5, "formation_energy_eV_per_atom": -0.441, "structure_is_from": "the Materials Project"}, {"formula": "SrTl", "space_group": "Pm-3m", "share_of_atoms": 0.5, "formation_energy_eV_per_atom": -0.518, "structure_is_from": "the Materials Project"}], "energy_above_that_mixture_meV_per_atom": -1}, "notes_on_the_results": {"notes": ["The relaxed crystal is itself among the listed phases, one from Alexandria.", "No lower state came from starting with parallel or opposed spins."]}, "run_times": {"relaxation_and_ground_state": ["The learned potential PET-MAD, first guess at the structure, which DFT may not use (8 atoms): 29 s on 4 vCPUs (AMD EPYC).", "Our DFT code, r²SCAN single point, 10 runs: from 11 s (8 atoms, 147 k-points, light settings) to 75 s (16 atoms, 72 k-points, spin-polarised, light settings) on 4 vCPUs (Intel Xeon), summing to 6.0 min.", "Our DFT code, r²SCAN single point (16 atoms, 72 k-points, spin-polarised, light settings): 23 s on 16 vCPUs (Intel Xeon).", "Our DFT code, r²SCAN relaxation (8 atoms, 147 k-points, 4 steps): 26 s on 4 vCPUs (Intel Xeon).", "Our DFT code, r²SCAN single point with band energies (8 atoms, 200 k-points, bands at 87 k-points): 12 s on 16 vCPUs (Intel Xeon).", "Our DFT code, r²SCAN single point with density of states (8 atoms, 75 k-points, 600-point k-mesh for the density of states): 28 s on 4 vCPUs (Intel Xeon).", "Our DFT code, r²SCAN+SOC single point with density of states (8 atoms, 75 k-points, 600-point k-mesh for the density of states): 19 s on 16 vCPUs (Intel Xeon).", "Together these used 44 vCPU-minutes."]}}